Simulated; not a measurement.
{"step": "AlHCl* → AlCl* + H*", "face": "θ-CuAl₂(001)", "about": "Part of a network of reactions for the thermal atomic layer deposition of CuAl2 on itself. The slab was cut from the crystal at rev-vdW-DF2's lattice (a = 6.044, c = 4.870 Å), and is 7.1 Å thick, with its lowest 55% of atoms held and Al outermost. In rev-vdW-DF2 it had the lowest surface energy of 29 endings of 9 low-index faces that aren't polar, each in its smallest cell, at chemical potentials midway between those of the film's equilibria with its two neighbouring solids. In rev-vdW-DF2's tests of this slab with Cl, CO and an adatom, a finer k-mesh than the energies' moved an energy of adsorption by up to 0.07 eV (5.8%), a wider cell (where the site was the same) by 0.02 eV (1.8%), and more held layers by 0.10 eV (8.0%), where the percentages are of those energies' mean size. The film is taken to be this form of the crystal, though it may grow in another, or be amorphous.", "method": "Plane-wave PAW DFT in our DFT code. rev-vdW-DF2 made the structures and vibrations, from starts that learned potentials proposed, and r²SCAN+rVV10, optB88-vdW and RPBE are single points on those structures. optB88-vdW is close kin to rev-vdW-DF2, so their agreement shows little, and RPBE has no dispersion, so it binds large fragments too weakly. A star marks what is adsorbed. Each fragment is alone in its cell on a clean face, where a film that grows is crowded and rough. Energies are electronic, with no zero-point energy unless they say so. The slab is Al64Cu24, with its lowest 48 atoms held, in a cell of 1.46 nm² by 25 Å, with a dipole correction. Its k-mesh is 3×3 for structures and 3×3 for energies, which are extrapolated from a Gaussian smearing of 0.2 eV. Each energy had a search for lower electronic states. rev-vdW-DF2's also tested for a magnet, and the other methods have spin only where it found one. Wavenumbers are with the slab held still, so by the reduced mass the stretch of a bond to one of its atoms is too low, by up to about half where that atom is much the lighter. Reactants and products are each at their lowest found, and apart, from runs that aren't among those timed here. Atoms count as bonded within 1.22 times the sum of their covalent radii plus 0.1 Å, and hollows of different stacking aren't told apart.", "search": "The learned potential PET-MAD began 18 scans and 40 guesses with the bonds half made, and refined the lowest, which it also tried at 24 other places. Another learned potential climbed from 32 copies of the lowest tops. DFT tried 4 of the lowest paths, and a lower one may exist. Moves between sites and conformers are taken to be faster than the step. One calculator jumped between all these structures, which is the likely cause of any warning on its trajectory's energy.", "known_errors": ["Against 15 barriers of small molecules on Ru, Rh, Ir and NiAl, derived from measurements (three are those of functionals that match molecular beams, one of them RPBE), the mean absolute error was 0.41 eV (46% of the mean size) in rev-vdW-DF2, 0.50 (55%) in r²SCAN+rVV10, 0.35 (39%) in optB88-vdW and 0.16 (18%) in RPBE. On average rev-vdW-DF2 put the 7 from the gas 0.56 eV (77%) too low, the 5 splittings on the surface 0.29 eV (31%) too low and the 3 recombinations 0.28 eV (22%) too high. In rev-vdW-DF2, 29 differences between them of over 0.2 eV (0.87 on average) were 58% off, and 86% had the right sign. So rev-vdW-DF2 missed our pass mark (0.2 eV and 25%, with differences under 50% off and 85% right in sign). RPBE met it. Trends between faces are barely tested. No measured case had a halogen, a precursor or a large ligand, or was on Mo or a silicide.", "In all 26 whole reactions that were checked against tabulated enthalpies (of metal halides, carbonyls and RuO₄), all four methods put the way from the gaseous precursor to the film too far uphill, by a mean 1.6 to 1.9 eV a molecule (47% to 57% of the mean size). Their spread doesn't show this error, and how it's shared among the steps is unknown.", "A random 162 steps were searched again on PET-MAD alone, about three times as hard and from another seed. In rev-vdW-DF2 its top was over 0.1 eV lower (about 14% of a typical barrier) in 24, and that much higher in 11. Only 10 of the lower ones were converged saddles that lead to the products, and those were at most 0.5 eV lower.", "As a test of the program alone, VASP made r²SCAN+rVV10 single points on the same structures for 1099 steps of smaller fragments without spin. Its barriers differed from our DFT code's by a mean 0.004 eV (0.6% of their mean size), and by at most 0.03."], "outcome": "The top is a saddle that was converged on DFT's forces, with a negative curvature along its mode. DFT relaxations from its two sides gave the structures before and after it. Those could stop at 0.05 eV/Å, so either may be a shelf and no true minimum.", "top_above_the_reactants_eV": {"rev-vdW-DF2": 0.56, "r²SCAN+rVV10": 0.63, "optB88-vdW": 0.61, "RPBE": 0.59, "range": "0.07 eV, 12% of their mean size (0.07 eV without RPBE)"}, "reaction_energy_eV": {"rev-vdW-DF2": 0.3, "r²SCAN+rVV10": 0.45, "optB88-vdW": 0.38, "RPBE": 0.44, "range": "0.15 eV, 38% of their mean size (0.15 eV without RPBE)", "signs": "agree"}, "rates": {"about": "By transition-state theory, at kT/h over the highest in free energy of the top and the two sides, with no tunnelling, diffusion or count of equivalent paths. Where two fragments meet, a constant is per site, and is to be multiplied by both coverages. The adsorbate's atoms vibrate harmonically on a rigid slab, with imaginary modes and those under 50 cm⁻¹ raised to that, which understates the entropy of what is loosely bound.", "°C": [200, 300, 400], "forward": {"rev-vdW-DF2_zero_point_change_to_the_top_eV": -0.04, "rev-vdW-DF2_prefactor_over_the_top_at_300_°C_per_s": "4.4e+12", "log10_rate_constant_per_s": {"rev-vdW-DF2": [7.0, 8.0, 8.7], "r²SCAN+rVV10": [6.2, 7.4, 8.2], "optB88-vdW": [6.4, 7.6, 8.4], "RPBE": [6.7, 7.7, 8.5], "range": [0.8, 0.6, 0.5], "range_without_RPBE": [0.8, 0.6, 0.5]}}, "backward": {"rev-vdW-DF2_zero_point_change_to_the_top_eV": 0.0, "rev-vdW-DF2_prefactor_over_the_top_at_300_°C_per_s": "4.2e+12", "log10_rate_constant_per_s": {"rev-vdW-DF2": [9.8, 10.3, 10.7], "r²SCAN+rVV10": [10.7, 11.0, 11.3], "optB88-vdW": [10.1, 10.5, 10.9], "RPBE": [10.9, 11.2, 11.4], "range": [1.1, 0.9, 0.7], "range_without_RPBE": [0.9, 0.7, 0.6]}}}, "in_rev-vdW-DF2": {"apart": {"AlHCl*": "Al to 3 Al; H to 1 Al", "AlCl*": "Al to 4 Al and 1 Cu; Cl to 1 Al", "H*": "H to 1 Al"}, "along_the_path": {"before": {"eV_against_the_top_on_the_structures_mesh": -0.57, "parting_Al1–H3_Å": 1.75, "bonded": "Al to 3 Al; H to 1 Al"}, "top": {"eV_against_the_top_on_the_structures_mesh": 0.0, "parting_Al1–H3_Å": 3.89, "bonded": "Al to 3 Al and 1 Cu; H to 1 Al"}, "after": {"eV_against_the_top_on_the_structures_mesh": -0.14, "parting_Al1–H3_Å": 4.62, "bonded": "Al to 4 Al and 1 Cu; H to 1 Al"}}, "at_the_top": {"bonds_to_the_slab_Å": {"Al1–Al(s)": [2.52, 2.55, 3.0], "Al1–Cu(s)": [2.88], "H3–Al(s)": [1.61]}, "own_bonds_Å": {"Al1–Cl2": 2.14}, "bader_charge_e": -0.77, "bader_charges_e": {"Al1": 0.75, "Cl2": -0.82, "H3": -0.7}, "work_function_eV": {"clean": 4.06, "with_it": 4.63}, "d_band_centre_of_the_bonded_atoms_when_clean_eV": -3.8, "largest_move_of_a_slab_atom_Å": 0.46, "wavenumbers_cm-1": "18i 44 77 146 239 397 410 489 1715", "structure_Å": "Al1 0.00 0.00 1.63; Cl2 -0.85 0.70 3.47; H3 3.25 2.12 1.91; Cu(s) -1.28 0.49 -0.90; Al(s) 2.53 -0.40 0.07; Al(s) -0.43 -1.92 0.07; Al(s) 0.78 1.75 -0.05; Al(s) 3.69 2.48 0.40"}}, "run_times": ["a search for a fragment's poses with the learned potential PET-MAD (91 atoms): 184 s on 16 vCPUs (AMD EPYC).", "a search for a step's saddles with the learned potential PET-MAD (91 atoms): 962 s on 16 vCPUs (AMD EPYC).", "rev-vdW-DF2 search for a saddle and its ends in our DFT code, with the learned potential PET-MAD choosing the steps, 2 runs (91 atoms): 1,105 to 2,182 s each on 16 vCPUs (AMD EPYC).", "rev-vdW-DF2 relaxation of a slab in our DFT code (88 atoms): 45 s on 16 vCPUs (AMD EPYC).", "rev-vdW-DF2 single point on a slab in our DFT code, with a search for lower electronic states, 3 runs (88 to 91 atoms): 29 to 339 s each on 16 vCPUs (AMD EPYC).", "r²SCAN+rVV10 single point on a slab in our DFT code, with a search for lower electronic states, 2 runs (88 to 91 atoms): 112 to 157 s each on 16 vCPUs (AMD EPYC).", "optB88-vdW single point on a slab in our DFT code, with a search for lower electronic states, 2 runs (88 to 91 atoms): 32 to 82 s each on 16 vCPUs (AMD EPYC).", "RPBE single point on a slab in our DFT code, with a search for lower electronic states, 2 runs (88 to 91 atoms): 34 to 49 s each on 16 vCPUs (AMD EPYC).", "searches for saddles and their ends with a learned potential, and not DFT (91 atoms): 14 s on one shared H100.", "rev-vdW-DF2 force constants of an adsorbate by finite differences in our DFT code (91 atoms): 478 s on 16 vCPUs (AMD EPYC)."]}